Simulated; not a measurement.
{"formula": "C20H18N8NiS4", "space_group": "P-1", "property": "electric field gradients and quadrupole couplings", "method": {"name": "r²SCAN+rVV10", "program": "our DFT code", "known_error": "In our tests on 74 crystals, 83 quadrupole couplings of various elements lay typically 10% from the measured ones, and within 25% four times in five, though small ones can be far off."}, "notes": ["The gradients are for atoms at rest. Vzz is the tensor's principal value of largest size. A coupling is the size of eQVzz/h, for the isotope's tabulated quadrupole moment Q (Stone, IAEA, INDC(NDS)-0833, 2021). A site's number counts its element's sites in the structure's order.", "The gradient at Ni is less sure than the known error says. In our repeats of gradients over 0.3 × 10²¹ V/m² that passed our other checks, our DFT code's and VASP's sizes differed by over a quarter at 17 of 48 sites of Ni and 12 of 44 of Ir, against 4% of all others.", "Our tests had no ²H, and no ¹⁴N in a molecule. Where water or a CH₃, NH₃ or NH₄ group turns, a measured coupling is an average, and can be far smaller."], "caution": "Some of these results are doubtful; see the notes after them.", "values": {"sites": {"Ni": {"Vzz_1e21_V_per_m2": -15.2, "asymmetry": 0.62, "isotope": "61Ni", "quadrupole_coupling_size_MHz": 59.4, "highest_NQR_line_MHz": 31.5}, "C1": {"Vzz_1e21_V_per_m2": 1.0, "asymmetry": 0.44}, "C2": {"Vzz_1e21_V_per_m2": -3.68, "asymmetry": 0.1}, "C3": {"Vzz_1e21_V_per_m2": 0.96, "asymmetry": 0.52}, "C4": {"Vzz_1e21_V_per_m2": -3.65, "asymmetry": 0.17}, "C5": {"Vzz_1e21_V_per_m2": 3.06, "asymmetry": 0.23}, "C6": {"Vzz_1e21_V_per_m2": -3.31, "asymmetry": 0.24}, "C7": {"Vzz_1e21_V_per_m2": 1.05, "asymmetry": 0.35}, "C8": {"Vzz_1e21_V_per_m2": 3.96, "asymmetry": 0.09}, "C9": {"Vzz_1e21_V_per_m2": 3.13, "asymmetry": 0.23}, "C10": {"Vzz_1e21_V_per_m2": -3.27, "asymmetry": 0.27}, "N1": {"Vzz_1e21_V_per_m2": -6.98, "asymmetry": 0.35, "Vzz_axis": "towards a neighbouring C", "isotope": "14N", "quadrupole_coupling_size_MHz": 3.45, "highest_NQR_line_MHz": 2.89}, "N2": {"Vzz_1e21_V_per_m2": -6.89, "asymmetry": 0.35, "Vzz_axis": "towards a neighbouring C", "isotope": "14N", "quadrupole_coupling_size_MHz": 3.41, "highest_NQR_line_MHz": 2.86}, "N3": {"Vzz_1e21_V_per_m2": 4.2, "asymmetry": 0.64, "Vzz_axis": "towards a neighbouring N", "isotope": "14N", "quadrupole_coupling_size_MHz": 2.08, "highest_NQR_line_MHz": 1.89}, "N4": {"Vzz_1e21_V_per_m2": 11.5, "asymmetry": 0.98, "isotope": "14N", "quadrupole_coupling_size_MHz": 5.68, "highest_NQR_line_MHz": 5.65}, "H1": {"Vzz_1e21_V_per_m2": 2.72, "asymmetry": 0.06, "isotope": "2H", "quadrupole_coupling_size_MHz": 0.188, "highest_NQR_line_MHz": 0.144}, "H2": {"Vzz_1e21_V_per_m2": 2.68, "asymmetry": 0.09, "isotope": "2H", "quadrupole_coupling_size_MHz": 0.185, "highest_NQR_line_MHz": 0.143}, "H3": {"Vzz_1e21_V_per_m2": 2.79, "asymmetry": 0.04, "isotope": "2H", "quadrupole_coupling_size_MHz": 0.193, "highest_NQR_line_MHz": 0.147}, "H4": {"Vzz_1e21_V_per_m2": 3.15, "asymmetry": 0.22, "isotope": "2H", "quadrupole_coupling_size_MHz": 0.218, "highest_NQR_line_MHz": 0.176}, "H5": {"Vzz_1e21_V_per_m2": 2.81, "asymmetry": 0.04, "isotope": "2H", "quadrupole_coupling_size_MHz": 0.194, "highest_NQR_line_MHz": 0.148}, "H6": {"Vzz_1e21_V_per_m2": 2.69, "asymmetry": 0.1, "isotope": "2H", "quadrupole_coupling_size_MHz": 0.186, "highest_NQR_line_MHz": 0.144}, "H7": {"Vzz_1e21_V_per_m2": 2.76, "asymmetry": 0.07, "isotope": "2H", "quadrupole_coupling_size_MHz": 0.19, "highest_NQR_line_MHz": 0.146}, "H8": {"Vzz_1e21_V_per_m2": 2.99, "asymmetry": 0.23, "isotope": "2H", "quadrupole_coupling_size_MHz": 0.207, "highest_NQR_line_MHz": 0.167}, "H9": {"Vzz_1e21_V_per_m2": 2.74, "asymmetry": 0.04, "isotope": "2H", "quadrupole_coupling_size_MHz": 0.189, "highest_NQR_line_MHz": 0.143}, "S1": {"Vzz_1e21_V_per_m2": 18.8, "asymmetry": 0.25, "isotope": "33S", "quadrupole_coupling_size_MHz": 31.6, "highest_NQR_line_MHz": 16.0}, "S2": {"Vzz_1e21_V_per_m2": 19.0, "asymmetry": 0.21, "isotope": "33S", "quadrupole_coupling_size_MHz": 31.8, "highest_NQR_line_MHz": 16.0}}}, "structure": {"cell": {"a": 7.307, "b": 9.104, "c": 9.481, "alpha": 92.6, "beta": 106.2, "gamma": 108.43}, "sites": [["Ni", "1a", 0, 0, 0], ["C", "2i", 0.0907, 0.1457, 0.3211], ["C", "2i", 0.1165, 0.2568, 0.4392], ["C", "2i", 0.1557, 0.0195, 0.339], ["C", "2i", 0.2509, 0.9873, 0.4785], ["C", "2i", 0.2617, 0.5106, 0.0191], ["C", "2i", 0.2686, 0.5252, 0.8769], ["C", "2i", 0.3614, 0.6182, 0.2886], ["C", "2i", 0.3728, 0.6346, 0.135], ["C", "2i", 0.4929, 0.7719, 0.0999], ["C", "2i", 0.4978, 0.7825, 0.9564], ["N", "2i", 0.1334, 0.3529, 0.5315], ["N", "2i", 0.3301, 0.9564, 0.5916], ["N", "2i", 0.3855, 0.6606, 0.8478], ["N", "2i", 0.3994, 0.6742, 0.7055], ["H", "2i", 0.1671, 0.4003, 0.0394], ["H", "2i", 0.1843, 0.4329, 0.7834], ["H", "2i", 0.2032, 0.578, 0.2874], ["H", "2i", 0.2878, 0.5812, 0.6342], ["H", "2i", 0.4424, 0.7287, 0.3628], ["H", "2i", 0.4097, 0.1148, 0.0768], ["H", "2i", 0.416, 0.1273, 0.8158], ["H", "2i", 0.3834, 0.7779, 0.6772], ["H", "2i", 0.4249, 0.5297, 0.3327], ["S", "2i", 0.0326, 0.8278, 0.8552], ["S", "2i", 0.1208, 0.8922, 0.1844]], "relaxed_in": "r²SCAN+rVV10", "starting_structure": "a measured one from the Crystallography Open Database"}, "ground_state": {"method": "r²SCAN+rVV10", "program": "our DFT code", "energy_above_hull_meV_per_atom": 283, "magnetic_order": "none"}, "notes_on_the_results": {"notes": ["By Löwdin's projections, N1's p orbital along the axis of Vzz holds 1.48 electrons, and the two across it 1.14 each on average; N2's p orbital along the axis of Vzz holds 1.47 electrons, and the two across it 1.14 each on average; N4's p orbital along the axis of Vzz holds 0.99 electrons, and the two across it 1.55 each on average. These counts move charge from anions to cations, so they compare only between sites with like neighbours, and to about 0.03 electron. In our tests such counts followed large changes of a gradient, but not always those of about 10%.", "Where the asymmetry is near 1, Vzz's sign and axis say little.", "The remaining notes are on the crystal's structure and ground state.", "Its volume ends 7% smaller than in the measured structure from which it began. The calculation leaves out thermal and zero-point expansion.", "In our tests on crystals of molecules, so narrow a gap in r²SCAN+rVV10 was typically 40 to 50% narrower than HSE06's."]}, "run_times": {"this_property": ["Our DFT code, r²SCAN+rVV10 single point with electric field gradients (51 atoms, 80 k-points): 29 s on 16 vCPUs (AMD EPYC).", "Our DFT code, r²SCAN+rVV10 single point (51 atoms, 80 k-points): 42 s on 16 vCPUs (AMD EPYC).", "Together these used 19 vCPU-minutes."]}}